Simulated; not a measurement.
{"material": "P6₃/mmc PdTe(10-10) on Cmcm Fe₃Al₂Si₄(010)", "family": "joints between two conductors", "design": {"substrate": "Fe3Al2Si4", "film": "PdTe", "fit": 1}, "method": "One abrupt interface between two stoichiometric slabs in vacuum, at 0 K, with the film strained to the substrate. Indices are on the axes of each space group's standard setting. Each crystal was relaxed beforehand in r²SCAN+rVV10 in VASP. The learned potential PET-MAD ranked its faces and endings, and with D3 chose the arrangement, and but for magnetic metals and some other magnets set the film's thinning and inner displacements and each slab's far face, which DFT holds as they are. r²SCAN+rVV10 in our DFT code (PAW, 480 eV, dipole correction) relaxed up to 6 Å on each side of the interface, and the same atoms of each slab alone, for up to three pairs of endings. The values are those of the pair with the highest work of separation less the cost of its two cuts, which is the potential's less what the bare slabs gain in DFT.", "check_against_measurements": {"summary": "The works were compared with published values for 30 pairs. The 6 pairs of solid elements, whose values rest on estimated surface energies, were 0.27 J/m² off (root mean square), but the 24 of a metal on a carbide, nitride or boride, mostly measured as liquid drops and then raised by 28% (the median by which the solid metals' calculated surface energies exceed their liquids' measured surface tensions), were 1.3 J/m² too high on average, and their differences hardly beat predicting none (1.15 against 1.26 J/m²). The work functions of 41 faces, nearly all of elements, were 0.31 eV off, and 0.11 eV too low on average. Works between other compounds, and the distance, are unchecked. About a fifth of the library was added after this comparison: most of its magnets, ordered alloys and semimetals, every crystal of over 24 atoms, and those with Pr, Nd or a noble gas.", "properties": {"work of separation": {"bar": "missed, with an error in a change of 1.18 J/m², against a bar of 0.45 and 1.44 for predicting no change", "least_change_taken_as_resolved": "1.45 J/m²"}, "contact potential": {"bar": "missed, with an error in a change of 0.41 eV, against a bar of 0.30 and 0.82 for predicting no change", "least_change_taken_as_resolved": "0.45 eV"}}}, "warnings": ["Nothing tests how far the two crystals would react in time, or whether this interface could be grown. Other faces, endings or oxygen contents can give very different values."], "caution": "Some of these results are doubtful; see the notes after them.", "substrate": {"formula": "Fe3Al2Si4", "space_group": "Cmcm", "lattice_lengths_A": [3.621, 12.104, 9.961], "face": "(010)", "cells_in_the_ending": 1, "outer_planes_before_relaxing": "Al₂, Fe₃ at 1.1 Å, Si₂ at 1.5 Å, Si₂ at 2.3 Å", "on_the_relaxed_bare_face": "each element's outermost atom lies at a depth of 0.0 Å for Al, 1.0 Å for Fe and 1.4 Å for Si", "bare_work_function_eV": 4.08}, "film": {"formula": "PdTe", "space_group": "P6_3/mmc", "lattice_lengths_A": [4.17, 4.17, 5.708], "face": "(10-10)", "cells_in_the_ending": 1, "outer_planes_before_relaxing": "Te, Pd₂ at 1.2 Å, Te at 2.4 Å", "on_the_relaxed_bare_face": "each element's outermost atom lies at a depth of 0.0 Å for Te and 1.2 Å for Pd", "note": "The lattice lengths are the unstrained crystal's, and the bare levels the strained film's.", "bare_work_function_eV": 4.97}, "fit": "3 cells of PdTe(10-10) on 2 of Fe₃Al₂Si₄(010), with [1-21-3] along [100], in 72.1 Å² and 120 atoms; the film is strained by +3.0% and −1.9% in the plane and −0.4% along its normal", "values": {"work_of_separation_J_per_m2": 2.43, "shortest_distance_across_A": 2.44, "contact_potential_eV": 0.9}, "standard_errors": {}, "definitions": {"work_of_separation_J_per_m2": "The energy to part the interface into two relaxed slabs, with the film still strained.", "shortest_distance_across_A": "The shortest distance between an atom of the substrate and one of the film.", "contact_potential_eV": "The film's work function less the substrate's, on the bare faces that join."}, "search": ["the learned potential PET-MAD, with D3's dispersion, relaxed 30 placings of 3 pairs of endings, and has a work of separation of 2.52 J/m² for this one", "Fe₃Al₂Si₄ ends, before relaxing and in one cell of its face, in Al₂, Fe₃ at 1.1 Å, Si₂ at 1.5 Å, Si₂ at 2.3 Å", "PdTe ends, before relaxing and in one cell of its face, in Te, Pd₂ at 1.2 Å, Te at 2.4 Å"], "other_endings": ["in the same DFT with Fe₃Al₂Si₄ ending in Al₂Si, Fe₃ at 1.2 Å, Si₂ at 1.6 Å, Si₂ at 2.5 Å, which ranks 0.34 J/m² behind: contact potential +1.08 eV and work of separation 1.96 J/m², with a bare work function of 3.90 eV for Fe₃Al₂Si₄ and Pd–Si nearest across (its joined cell's furthest atom, of Pd, moved 1.76 Å; less sure, for a rearranged joined cell)", "in the same DFT with Fe₃Al₂Si₄ ending in Si, Al₂Si at 1.2 Å, Fe₃ at 2.4 Å, Si₂ at 2.7 Å, which ranks 0.58 J/m² behind: contact potential −0.12 eV and work of separation 1.81 J/m², with a bare work function of 5.09 eV for Fe₃Al₂Si₄ and Pd–Si nearest across (its joined cell's furthest atom, of Al, moved 1.86 Å; less sure, for a rearranged joined cell)"], "bonding": "shortest distance across 2.44 Å (Te–Fe, the film's atom first); contacts within 1.17 times their covalent radii and 0.7 Å of both atoms' shortest: Te–Fe 5.5 per nm² at 2.44–2.82 Å, Pd–Al 12.5 per nm² at 2.44–2.76 Å, Pd–Si 1.4 per nm² at 2.53 Å, Pd–Fe 6.9 per nm² at 2.72–3.03 Å, Te–Al 6.9 per nm² at 2.73–2.99 Å", "structure": {"cell_A": [[7.241, 0.0, 0.0], [0.0, 9.961, 0.0], [0.0, 0.0, 40.32]], "symbols": "Si Si Al Al Fe Fe Fe Si Si Si Si Si Si Fe Fe Fe Al Al Si Si Al Al Fe Fe Fe Si Si Si Si Si Si Fe Fe Fe Al Al Si Si Al Al Fe Fe Fe Si Si Si Si Si Si Fe Fe Fe Al Al Si Si Al Al Fe Fe Fe Si Si Si Si Si Si Fe Fe Fe Al Al Te Pd Pd Te Te Pd Pd Te Te Pd Pd Te Te Pd Pd Te Te Pd Pd Te Te Pd Pd Te Te Pd Pd Te Te Pd Pd Te Te Pd Pd Te Te Pd Pd Te Te Pd Pd Te Te Pd Pd Te", "substrate_atoms": 72, "positions_from_the_learned_potential_A": [[0.0, 2.49, 7.06], [7.24, 7.47, 8.21], [1.81, 1.03, 8.18], [1.81, 3.95, 8.19], [7.24, 2.49, 9.39], [1.81, 6.25, 9.44], [1.81, 8.69, 9.43], [7.24, 4.84, 9.74], [7.24, 0.15, 9.73], [3.62, 7.47, 10.53], [1.81, 2.49, 10.7], [1.81, 5.11, 11.44], [1.81, 9.83, 11.44], [7.24, 3.73, 11.81], [7.24, 1.25, 11.81], [1.81, 7.47, 11.86], [0.0, 8.87, 12.92], [0.0, 6.07, 12.92], [1.81, 2.49, 13.06], [1.8, 7.47, 14.16], [3.63, 1.1, 14.29], [3.62, 3.88, 14.3], [1.84, 2.49, 15.38], [3.64, 6.23, 15.43], [3.61, 8.68, 15.41], [1.83, 4.88, 15.74], [1.84, 0.14, 15.76], [1.84, 7.45, 16.51], [0.0, 2.45, 16.89], [7.23, 5.12, 17.38], [0.03, 9.85, 17.37], [1.75, 3.74, 17.7], [1.85, 1.24, 17.81], [3.63, 7.46, 17.9], [1.73, 8.9, 18.95], [1.66, 6.07, 18.95], [3.62, 2.49, 7.06], [3.62, 7.47, 8.21], [5.43, 1.03, 8.18], [5.43, 3.95, 8.19], [3.62, 2.49, 9.39], [5.43, 6.25, 9.44], [5.43, 8.69, 9.43], [3.62, 4.84, 9.74], [3.62, 0.15, 9.73], [7.24, 7.47, 10.53], [5.43, 2.49, 10.7], [5.43, 5.11, 11.44], [5.43, 9.83, 11.44], [3.62, 3.73, 11.81], [3.62, 1.25, 11.81], [5.43, 7.47, 11.86], [3.62, 8.87, 12.92], [3.62, 6.07, 12.92], [5.43, 2.49, 13.06], [5.44, 7.48, 14.16], [0.01, 1.1, 14.31], [7.23, 3.88, 14.32], [5.41, 2.48, 15.39], [7.22, 6.24, 15.38], [0.02, 8.7, 15.37], [5.41, 4.8, 15.81], [5.42, 0.09, 15.73], [5.41, 7.45, 16.51], [3.64, 2.52, 16.94], [3.62, 5.11, 17.54], [3.63, 9.79, 17.48], [5.46, 3.71, 17.85], [5.43, 1.21, 17.72], [7.24, 7.49, 17.76], [5.57, 8.9, 18.92], [5.59, 6.01, 19.06], [2.69, 0.68, 33.26], [2.71, 3.13, 32.05], [5.09, 1.54, 32.06], [0.28, 2.33, 31.05], [3.9, 2.33, 29.68], [1.48, 1.51, 28.55], [3.91, 9.8, 28.55], [6.32, 0.67, 27.35], [2.7, 0.67, 26.16], [2.61, 3.13, 24.99], [5.19, 1.52, 24.99], [0.29, 2.34, 23.73], [3.91, 2.33, 22.82], [1.08, 0.63, 20.57], [3.59, 9.89, 21.65], [5.8, 1.65, 20.11], [5.1, 4.0, 33.26], [5.12, 6.45, 32.05], [0.26, 4.86, 32.06], [2.69, 5.66, 31.05], [6.32, 5.65, 29.68], [3.89, 4.84, 28.55], [6.33, 3.16, 28.55], [1.5, 3.99, 27.35], [5.12, 3.99, 26.16], [5.17, 6.48, 24.9], [0.24, 4.81, 24.93], [2.75, 5.62, 23.91], [6.58, 5.45, 22.22], [4.64, 4.1, 20.67], [0.05, 4.18, 19.85], [2.31, 2.84, 19.9], [0.28, 7.32, 33.26], [0.29, 9.78, 32.05], [2.67, 8.18, 32.06], [5.1, 8.98, 31.05], [1.49, 8.98, 29.68], [6.3, 8.16, 28.55], [1.5, 6.48, 28.55], [3.91, 7.31, 27.35], [0.29, 7.31, 26.16], [0.29, 9.87, 24.97], [2.69, 8.14, 24.96], [5.08, 8.99, 23.79], [1.21, 8.93, 22.61], [0.01, 7.62, 20.43], [1.93, 5.61, 21.36], [3.75, 7.41, 20.54]], "relaxed_positions_A": [[0.0, 2.49, 7.06], [7.24, 7.47, 8.21], [1.81, 1.03, 8.18], [1.81, 3.95, 8.19], [7.24, 2.49, 9.39], [1.81, 6.25, 9.44], [1.81, 8.69, 9.43], [7.24, 4.84, 9.74], [7.24, 0.15, 9.73], [3.62, 7.47, 10.53], [1.81, 2.49, 10.7], [1.81, 5.11, 11.44], [1.81, 9.83, 11.44], [7.24, 3.73, 11.81], [7.24, 1.25, 11.81], [1.81, 7.47, 11.86], [0.0, 8.87, 12.92], [0.0, 6.07, 12.92], [1.81, 2.49, 13.06], [1.81, 7.48, 14.17], [3.62, 1.1, 14.32], [3.62, 3.88, 14.32], [1.84, 2.49, 15.42], [3.63, 6.24, 15.45], [3.61, 8.71, 15.45], [1.82, 4.87, 15.77], [1.83, 0.15, 15.8], [1.83, 7.47, 16.53], [-0.01, 2.52, 16.85], [7.23, 5.12, 17.41], [0.03, 9.79, 17.38], [1.8, 3.73, 17.75], [1.77, 1.25, 17.84], [3.62, 7.49, 17.93], [1.71, 8.92, 19.02], [1.69, 6.12, 18.98], [3.62, 2.49, 7.06], [3.62, 7.47, 8.21], [5.43, 1.03, 8.18], [5.43, 3.95, 8.19], [3.62, 2.49, 9.39], [5.43, 6.25, 9.44], [5.43, 8.69, 9.43], [3.62, 4.84, 9.74], [3.62, 0.15, 9.73], [7.24, 7.47, 10.53], [5.43, 2.49, 10.7], [5.43, 5.11, 11.44], [5.43, 9.83, 11.44], [3.62, 3.73, 11.81], [3.62, 1.25, 11.81], [5.43, 7.47, 11.86], [3.62, 8.87, 12.92], [3.62, 6.07, 12.92], [5.43, 2.49, 13.06], [5.44, 7.47, 14.18], [0.0, 1.11, 14.33], [7.23, 3.88, 14.33], [5.4, 2.48, 15.43], [7.22, 6.21, 15.41], [0.02, 8.7, 15.39], [5.4, 4.82, 15.83], [5.42, 0.1, 15.77], [5.41, 7.46, 16.53], [3.63, 2.46, 16.96], [3.62, 5.16, 17.53], [3.62, 9.82, 17.53], [5.41, 3.72, 17.87], [5.5, 1.21, 17.77], [7.24, 7.47, 17.77], [5.58, 8.85, 18.94], [5.55, 6.03, 19.06], [2.69, 0.69, 33.33], [2.7, 3.15, 32.12], [5.08, 1.55, 32.13], [0.27, 2.35, 31.12], [3.9, 2.35, 29.75], [1.47, 1.53, 28.61], [3.91, 9.81, 28.61], [6.32, 0.69, 27.42], [2.7, 0.69, 26.23], [2.62, 3.16, 25.04], [5.19, 1.52, 25.07], [0.28, 2.36, 23.84], [3.93, 2.31, 22.86], [1.13, 0.7, 20.62], [3.62, 9.87, 21.68], [5.8, 1.58, 20.17], [5.1, 4.01, 33.33], [5.12, 6.47, 32.12], [0.26, 4.87, 32.13], [2.69, 5.67, 31.12], [6.31, 5.67, 29.75], [3.89, 4.85, 28.61], [6.32, 3.17, 28.61], [1.49, 4.01, 27.42], [5.11, 4.01, 26.23], [5.16, 6.53, 24.99], [0.22, 4.84, 25.0], [2.76, 5.66, 23.96], [6.58, 5.43, 22.28], [4.68, 4.07, 20.79], [0.01, 4.3, 19.81], [2.3, 2.97, 20.01], [0.27, 7.33, 33.33], [0.29, 9.79, 32.12], [2.67, 8.19, 32.13], [5.1, 8.99, 31.12], [1.48, 8.99, 29.75], [6.3, 8.17, 28.61], [1.49, 6.49, 28.61], [3.91, 7.33, 27.42], [0.29, 7.33, 26.23], [0.32, 9.85, 25.01], [2.7, 8.16, 25.0], [5.11, 9.0, 23.85], [1.24, 8.96, 22.62], [0.01, 7.56, 20.48], [1.96, 5.51, 21.39], [3.73, 7.37, 20.59]], "largest_force_eV_per_A": 0.014}, "notes_on_the_results": {"warnings": ["The joined cell has rearranged, moving an atom of Pd in PdTe by 2.2 Å, and another search could end elsewhere."]}, "run_times": ["structure search with the learned potential PET-MAD and D3 (120 atoms): 271 s on 16 vCPUs (AMD EPYC).", "r²SCAN+rVV10 relaxation of a slab in our DFT code, 7 runs (48 to 120 atoms): 50 to 520 s each on 16 vCPUs (Intel Xeon).", "r²SCAN+rVV10 single point of a slab in our DFT code, 7 runs (48 to 120 atoms): 97 to 1,020 s each on 16 vCPUs (Intel Xeon)."]}